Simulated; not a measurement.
{"formula": "MgRh4ZnAl2", "space_group": "P4/mmm", "property": "optical response and colour of a metal", "method": {"name": "r²SCAN", "program": "dft", "known_error": "In our tests on 21 metals, its reflectance near 633 nm missed the measured one by 4 percentage points in the median, but by 19 to 28 in copper, TiN and AuAl₂, and in an earlier test by 38 in VN."}, "notes": ["The spectrum is that of independent particles, without local fields or spin–orbit coupling. The free electrons' damping isn't calculated, but taken as 0.1 eV. The transitions between bands are smeared by 0.1 eV, and their lifetimes, which would smooth peaks and dips, are left out.", "A reflectance is a flat surface's at normal incidence, and the colour is that of its mirror reflection in daylight. They and ε are means over polarisations. The film is free-standing and has that mean ε, and the sunlight is AM1.5G. The sphere is far smaller than the wavelength, and a value for a range is a mean over photon energy.", "The lowest plasmon is taken as the first energy at which ε₁ rises through zero with an ε₂ under 2, or under 5 if that zero is sharp. The strongest peak of energy loss can lie far higher. Over 8 eV ε₁ often grazes zero, so the plasmon can be many eV wide, and another zero could have counted. Its energy hasn't been tested against measurement."], "structure": {"cell": {"a": 4.239, "c": 6.003}, "sites": [["Mg", "1a", 0, 0, 0], ["Rh", "4i", 0, 0.5, 0.2546], ["Zn", "1d", 0.5, 0.5, 0.5], ["Al", "1b", 0, 0, 0.5], ["Al", "1c", 0.5, 0.5, 0]], "relaxed_in": "r²SCAN", "starting_structure": "a calculated one from the Open Quantum Materials Database"}, "values": {"unscreened_plasma_energy_of_free_electrons_eV": 5.98, "least_unscreened_plasma_energy_over_polarisations_eV": 5.83, "polarisation_of_plasmon_and_onset": "none, as they are those of the mean ε", "lowest_plasmon_eV": 19.25, "interband_onset_eV": null, "reflectance_percent": {"450 nm": 52, "550 nm": 50, "633 nm": 52, "650 nm": 53}, "permittivity_at_633_nm": {"ε1": -1.9, "ε2": 16}, "interband_ε2": {"0.5 eV": 26, "0.75 eV": 18, "1 eV": 17, "1.25 eV": 15, "1.5 eV": 15, "2 eV": 15, "3 eV": 10, "5 eV": 3.8}, "plasmonic_quality_−ε1/ε2_at_633_nm": 0.12, "colour_CIELAB": {"L*": 77, "a*": 1, "b*": 0, "C*": 1}, "sunlight_absorbed_by_an_opaque_piece_percent": 40, "daylight_through_a_10_nm_film_percent": 29, "width_of_hyperbolic_range_eV": 0.0, "absorption_of_a_small_sphere_in_water_um2_per_um3": {"400 to 700 nm": 20, "700 to 1350 nm": 7.5}, "mean_interband_ε2_from_800_to_2500_nm": 17}, "ground_state": {"method": "r²SCAN", "program": "dft", "energy_above_hull_meV_per_atom": 0, "magnetic_order": "none"}, "notes_on_the_results": {"notes": ["The free electrons' plasma energy is 5.98 eV (6.1 across c and 5.8 along c). The mean ε₁ first rises through zero at 4.64 eV, but with an ε₂ of 4.4 that is too damped to count as a plasmon. With such a loss a zero counts only if its width is under a fifth of its energy, and this one's width is 2.33 eV. The lowest zero that is sharp, or has little loss, is the plasmon at 19.25 eV.", "Up to 8 eV, the mean ε₂ of the transitions between bands has a local peak of 8.8 at 6.0 eV. It is already over 1 at 0.3 eV, the lowest energy that is looked at, so no onset is given. A clear window, in which it stays under 1 just above the plasmon, is looked for only where the plasmon lies under 5 eV.", "Between 0.5 and 5 eV, a small sphere of it in water absorbs with its most prominent peak at 4.48 eV, where its cross-section for each volume is 71 μm² per μm³ and ε is −0.65 + 4.9i. The sphere's plasmon needs ε₁ near −3.5 and a small ε₂.", "From 6.05 eV to 6.33 eV, ε₁ is negative for one polarisation and positive for another. But to count as hyperbolic it has to be larger in size than ε₂ in both, and no such range is 0.05 eV wide. Within that stretch it comes nearest at 6.12 eV, where ε is 1.3 + 7.8i across c and −1.1 + 8.2i along c."]}, "run_times": {"this_property": ["r²SCAN single point with independent-particle optics (8 atoms, 500 k-points, 104 bands, k·p interpolation between the k-points): 83 s on 4 vCPUs (AMD EPYC)."]}}